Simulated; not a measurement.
{"formula": "TmPO4", "space_group": "I4_1/amd", "property": "the elastic constants, and the bulk, shear and Young's moduli", "method": {"name": "small strains, starting from the crystal as relaxed in vdW-DF-cx", "program": "VASP 6.6.1", "run_in": "vdW-DF-cx", "as_run": ["VASP strained the relaxed crystal, in vdW-DF-cx."], "in_general": "The cell is strained slightly along each independent direction, its atoms are relaxed, and the elastic constants are read from the stresses, in the ground state's own method and magnetic order. The moduli are Hill's means for a dense polycrystal at 0 K. They say how a perfect crystal gives at first, and nothing of when it yields or breaks. Our DFT code, VASP or ABINIT gives the forces and stresses, and our own scripts fit the constants to them. Outside our DFT code they also relax the atoms, and they correct VASP's stress for its cutoff.", "caveats": ["Our PAW files hold the 4f electrons of Tm in the core, as those of a trivalent ion, so its 4f moments and levels are left out unless a method treats that shell by name."]}, "notes": ["VASP strained the relaxed crystal, in vdW-DF-cx."], "caution": "Some of these results are doubtful; see the notes after them.", "values": {"bulk_modulus_in_GPa": 160, "shear_modulus_in_GPa": 72, "Young's_modulus_in_GPa": 188}, "structure": {"origin_choice": 2, "cell": {"a": 6.808, "c": 5.96}, "sites": [["Tm", "4a", 0, 0.75, 0.125], ["P", "4b", 0, 0.25, 0.375], ["O", "16h", 0, 0.0727, 0.2119]], "relaxed_in": "vdW-DF-cx", "starting_structure": "a measured one from the Crystallography Open Database"}, "notes_on_the_results": {"notes": ["Elastic constants in GPa (atoms relaxed under strains of about 1%, x along a and y in the plane of a and b): C₁₁ = 303, C₁₂ = 33.4, C₁₃ = 102, C₃₃ = 386, C₄₄ = 83.4, C₆₆ = 20.7.", "A polycrystal, by Hill's mean: bulk modulus 160 GPa, shear modulus 72.1 GPa, Young's modulus 188 GPa, Poisson's ratio 0.30. The crystal is so anisotropic that the mean is only a rough guide, since Reuss's and Voigt's bounds put the shear modulus between 56.4 and 87.8 GPa."]}, "run_times": {"this_calculation": ["The learned potential PET-OMat, finite-difference Hessian to precondition DFT's relaxation, 4 runs (12 atoms): 9 s each on 4 vCPUs (Intel Xeon), summing to 36 s.", "VASP, vdW-DF-cx relaxation in a fixed cell for the elastic constants, 4 runs (12 atoms, 5×5×5 k-mesh): from 91 s (2 steps) to 2.9 min (3 steps) on 16 vCPUs, summing to 9.0 min.", "Together these used 2.4 vCPU-hours."]}}